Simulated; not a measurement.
{"material": "amorphous SiO₂/largely crystalline HfO₂ with an oxide layer of 50% Ba and 50% In, at 3.6×10¹⁴ cations/cm²", "family": "thinner and thicker dipole layers between amorphous silica and largely crystalline hafnia", "design": {"dopant": "Ba", "codopant": "In", "share": 50, "cations": 4}, "added_cations_1e14_per_cm2": {"Ba": 1.81, "In": 1.81}, "method": "Learned potentials made this structure. NEP89 quenched the two films, and PET-MAD relaxed them, and then, with every mass set to 25 u, melted the middle of the stack at 5000 K, held it at 3200 K for 4.5 ps, cooled it to 1400 K in 9 ps and then to 100 K, and relaxed it. r²SCAN at 500 eV (PAW, Γ point, dipole correction) then relaxed it for up to 12 steps, towards 0.12 eV/Å. Atoms tagged 0 stayed where the potentials put them, and those tagged 2 moved as one body. The undoped stacks' and crystalline oxides' values were calculated beforehand in the DFT code, with the same PAW files. A threshold shift is the vacuum step of a blank, which is the same stack with a layer of HfO₂, less this stack's. The blank's layer has as many cations as this one. What HSE06 adds to the blank is taken from a blank with eight. No cell was tested for whether bonds still join the silica to the hafnia.", "check_against_measurements": "At this dose the method failed its check. With La, Al and Y, mean shifts from the blank were 0.165 V off, where predicting no shift gives 0.166, though the three came out in the measured order. From the stack with no layer, which wasn't the check's zero, they were 0.05 V off. The measured values were interpolated or scaled from other doses, and the other elements and quantities are unchecked at this one. No measured shift was compared for Ba. No measured shift was compared for In.", "limits": "There is no silicon channel, gate metal or fixed charge, and the layer was put at the interface by hand. The potentials have no explicit long-range electrostatics. PET-MAD's energies favour large dipoles more than r²SCAN's do, so it probably exaggerates differences between layers. The slab's free faces can set its gap. The melt's height is fixed by an assumed volume for each oxide, which the added thickness mostly repeats.", "note": "This is one small glass. Its step scatters from glass to glass by 0.6 to 1.2 V, depending on the layer, so only the mean of many is a prediction. A state's shares are as the DFT code divides it among the atoms, and another division would give other shares.", "zero_of_the_shifts": "The blank only adds HfO₂ to HfO₂, which should shift nothing, yet its vacuum step lies 0.21 ± 0.05 V from that of the stack with no layer, for an unknown cause. So the zero of these shifts is unsure by about that much, and those from the blank were mostly more negative than the measured ones.", "threshold_shift_of_all_cells_V": {"mean": -0.468, "standard_error": 0.082, "cells": 128, "mean_from_the_stack_with_no_layer": -0.255}, "r2SCAN": {"vacuum_step_hafnia_less_silica_eV": -0.943, "slab_gap_eV": 4.133, "highest_filled_state_shares": {"Si": 0.01, "O": 0.95, "Hf": 0.03, "Ba": 0.0, "In": 0.01}, "lowest_empty_state_shares": {"Si": 0.01, "O": 0.5, "Hf": 0.37, "Ba": 0.02, "In": 0.1}, "threshold_shift_V": 0.254, "largest_force_left_eV_per_angstrom": 1.188, "dopants": {"Ba": {"effective_coordination_number": 6.4, "oxygen_bond_angstrom": 2.711, "share_of_its_oxygens_on_Si": 0.5, "share_of_its_oxygens_on_Hf": 0.57}, "In": {"effective_coordination_number": 5.26, "oxygen_bond_angstrom": 2.149, "share_of_its_oxygens_on_Si": 0.27, "share_of_its_oxygens_on_Hf": 0.82}}, "Si_O_Si_bridges": 45, "oxygens_on_one_Si": 6, "O_O_bonds": 0}, "structure_from_the_learned_potentials": {"cell_angstrom": [10.5, 10.5, 28.0], "elements": "Si O O O O O O O O O Si O Si O O Si Si Si O O O O Si O O O O O Si O O Si O O O Si Si O O O O O O O O Si O Si O O Si Si Si O Si Si Si Si O O Si O O Si O O O Si O O Si O O O Hf Hf Hf O O Hf Hf O O O O Hf O O O Hf O O Hf O O O Hf O O Hf Hf Hf O Hf O O O O Hf O Hf O O O Hf Hf O O O O Hf O Hf O Hf O O O O Hf O O O O O O O Hf O O O O Hf Hf O Ba O In O O O In Ba", "tags": "101111111000101100001001001001001111110001001000101111111000110011000111211211111111222211121212121221211221222221112122212122121222112111211222111111111", "positions_angstrom": [[6.82, 4.297, 11.568], [1.604, 3.578, 8.638], [9.18, 1.636, 9.439], [10.293, 3.828, 10.462], [7.759, 5.581, 11.913], [8.126, 9.77, 9.92], [7.17, 0.284, 12.247], [5.736, 4.709, 10.41], [5.603, 9.39, 10.54], [5.848, 6.997, 9.001], [1.526, 3.075, 7.105], [8.261, 9.441, 5.374], [9.252, 2.61, 10.693], [1.726, 1.472, 7.04], [9.792, 7.259, 12.003], [0.382, 8.406, 11.709], [8.939, 3.014, 6.02], [4.393, 4.19, 7.047], [9.164, 0.213, 7.497], [5.529, 4.785, 5.989], [3.991, 0.94, 10.531], [5.599, 0.946, 6.202], [9.341, 0.075, 5.879], [0.069, 9.748, 12.584], [7.541, 5.536, 7.558], [2.897, 3.779, 6.441], [6.26, 3.781, 12.959], [0.413, 10.182, 5.617], [8.28, 0.438, 8.817], [1.835, 7.808, 12.127], [4.138, 5.215, 8.28], [7.196, 8.347, 6.006], [1.739, 5.415, 10.983], [7.416, 8.166, 11.863], [1.469, 0.689, 9.877], [0.344, 0.882, 12.826], [1.571, 9.618, 9.435], [4.239, 8.44, 14.696], [1.435, 9.415, 7.857], [3.192, 10.084, 5.969], [8.231, 4.339, 5.317], [9.836, 1.784, 11.966], [5.116, 2.912, 7.743], [6.744, 0.899, 8.532], [8.422, 6.816, 9.728], [7.1, 5.345, 5.999], [7.702, 2.66, 7.044], [7.386, 6.855, 8.502], [3.009, 9.108, 9.982], [7.171, 6.848, 5.318], [1.376, 4.015, 10.206], [4.881, 5.838, 9.617], [2.501, 1.395, 10.933], [7.782, 3.174, 10.919], [4.358, 10.012, 9.803], [8.334, 6.947, 11.342], [7.074, 9.636, 11.2], [1.708, 10.411, 6.601], [7.702, 8.119, 7.536], [9.097, 1.572, 5.228], [3.979, 6.816, 14.717], [3.301, 6.224, 13.328], [4.488, 10.1, 8.198], [6.295, 1.896, 7.341], [0.408, 8.762, 10.138], [1.96, 0.938, 12.416], [5.653, 8.899, 6.024], [4.717, 10.113, 6.589], [10.487, 3.394, 6.531], [2.36, 2.984, 10.969], [2.721, 6.461, 11.794], [3.942, 6.564, 10.73], [4.705, 5.828, 22.772], [1.084, 5.796, 19.136], [5.002, 5.807, 17.218], [6.144, 9.331, 21.245], [7.626, 0.398, 18.671], [3.574, 5.87, 18.732], [8.814, 7.404, 17.017], [5.257, 9.317, 16.31], [2.412, 7.536, 18.561], [5.332, 5.987, 15.05], [6.692, 2.364, 18.837], [6.277, 5.835, 19.145], [2.263, 5.83, 22.72], [0.893, 2.33, 21.24], [9.956, 9.329, 22.771], [5.029, 0.58, 20.954], [9.964, 9.095, 15.403], [5.194, 2.066, 16.979], [8.854, 9.203, 18.808], [10.278, 7.58, 20.957], [10.27, 9.354, 17.403], [5.03, 7.578, 20.958], [8.436, 5.934, 14.68], [10.279, 4.08, 20.956], [8.444, 7.82, 15.105], [2.263, 2.33, 22.713], [5.932, 7.669, 17.295], [8.809, 4.078, 22.348], [6.146, 2.329, 21.25], [7.629, 4.261, 18.601], [9.956, 5.829, 22.771], [7.498, 7.576, 18.665], [3.552, 9.166, 18.0], [5.029, 4.078, 20.957], [2.305, 0.577, 20.758], [1.277, 4.138, 17.126], [0.894, 5.83, 21.245], [2.263, 9.333, 22.718], [3.557, 4.077, 22.346], [7.514, 2.332, 22.727], [7.557, 4.075, 20.764], [6.805, 4.895, 16.93], [2.671, 3.924, 18.582], [10.312, 5.712, 17.619], [7.557, 0.585, 20.764], [1.224, 2.285, 19.099], [7.556, 7.579, 20.764], [4.704, 9.328, 22.769], [3.557, 0.578, 22.343], [6.422, 0.352, 17.089], [6.143, 5.828, 21.247], [6.366, 2.704, 15.57], [3.558, 7.578, 22.347], [7.514, 9.333, 22.718], [6.406, 9.325, 19.209], [2.307, 4.081, 20.759], [1.167, 9.301, 19.125], [8.808, 7.579, 22.347], [9.957, 2.328, 22.768], [10.278, 0.579, 20.953], [9.253, 3.861, 17.47], [1.259, 0.408, 17.072], [4.704, 2.327, 22.772], [4.213, 3.914, 17.163], [0.885, 7.534, 17.242], [2.556, 0.404, 18.615], [7.514, 5.83, 22.72], [3.735, 2.017, 18.622], [8.859, 5.898, 18.985], [2.306, 7.579, 20.763], [0.894, 9.33, 21.244], [8.809, 0.579, 22.348], [3.294, 6.642, 16.213], [7.912, 1.004, 14.412], [0.181, 1.227, 14.36], [6.87, 4.584, 14.746], [4.109, 0.588, 16.13], [9.196, 0.795, 17.425], [6.915, 9.051, 15.162], [0.141, 2.298, 17.253], [2.071, 9.871, 14.77]]}, "structure_after_r2SCAN": {"cell_angstrom": [10.5, 10.5, 28.0], "elements": "Si O O O O O O O O O Si O Si O O Si Si Si O O O O Si O O O O O Si O O Si O O O Si Si O O O O O O O O Si O Si O O Si Si Si O Si Si Si Si O O Si O O Si O O O Si O O Si O O O Hf Hf Hf O O Hf Hf O O O O Hf O O O Hf O O Hf O O O Hf O O Hf Hf Hf O Hf O O O O Hf O Hf O O O Hf Hf O O O O Hf O Hf O Hf O O O O Hf O O O O O O O Hf O O O O Hf Hf O Ba O In O O O In Ba", "tags": "101111111000101100001001001001001111110001001000101111111000110011000111211211111111222211121212121221211221222221112122212122121222112111211222111111111", "positions_angstrom": [[6.77, 4.208, 11.502], [1.604, 3.578, 8.638], [9.136, 1.574, 9.573], [10.378, 3.567, 10.634], [7.562, 5.605, 12.069], [8.162, 9.698, 9.832], [7.272, 0.245, 12.206], [6.023, 4.667, 10.131], [5.692, 9.283, 10.51], [5.848, 6.997, 9.001], [1.526, 3.075, 7.105], [8.261, 9.441, 5.374], [9.302, 2.403, 10.927], [1.726, 1.472, 7.04], [9.85, 6.841, 11.886], [0.48, 7.966, 11.641], [8.939, 3.014, 6.02], [4.393, 4.19, 7.047], [9.164, 0.213, 7.497], [5.529, 4.785, 5.989], [3.951, 0.648, 10.672], [5.599, 0.946, 6.202], [9.341, 0.075, 5.879], [0.141, 9.342, 12.435], [7.541, 5.536, 7.558], [2.897, 3.779, 6.441], [5.748, 3.599, 12.485], [0.413, 10.182, 5.617], [8.28, 0.438, 8.817], [1.933, 7.398, 12.168], [4.138, 5.215, 8.28], [7.196, 8.347, 6.006], [1.807, 5.197, 10.817], [7.601, 8.179, 11.834], [1.438, 0.337, 10.053], [0.325, 0.432, 12.914], [1.632, 9.338, 9.434], [4.226, 7.099, 14.8], [1.435, 9.415, 7.857], [3.192, 10.084, 5.969], [8.231, 4.339, 5.317], [9.914, 1.488, 12.126], [5.116, 2.912, 7.743], [6.744, 0.899, 8.532], [8.395, 6.697, 9.731], [7.1, 5.345, 5.999], [7.702, 2.66, 7.044], [7.386, 6.855, 8.502], [3.113, 8.833, 9.881], [7.171, 6.848, 5.318], [1.402, 3.764, 10.219], [4.964, 5.764, 9.586], [2.463, 1.115, 11.062], [7.947, 3.16, 11.217], [4.398, 9.842, 9.789], [8.317, 6.835, 11.327], [7.162, 9.622, 11.132], [1.708, 10.411, 6.601], [7.702, 8.119, 7.536], [9.097, 1.572, 5.228], [3.905, 5.505, 14.681], [3.111, 5.358, 13.241], [4.488, 10.1, 8.198], [6.295, 1.896, 7.341], [0.577, 8.295, 10.061], [1.936, 0.697, 12.566], [5.653, 8.899, 6.024], [4.717, 10.113, 6.589], [10.487, 3.394, 6.531], [2.368, 2.697, 10.946], [2.786, 6.014, 11.796], [4.09, 6.271, 10.865], [4.712, 4.116, 22.321], [1.08, 4.078, 18.69], [4.949, 4.067, 16.952], [6.15, 7.619, 20.794], [7.72, -1.266, 18.227], [3.576, 4.152, 18.448], [8.782, 5.536, 16.546], [5.318, 7.722, 16.439], [2.39, 5.852, 18.095], [5.113, 4.443, 14.861], [6.685, 0.653, 18.512], [6.31, 4.081, 18.707], [2.27, 4.118, 22.27], [0.9, 0.618, 20.789], [9.962, 7.617, 22.32], [5.036, -1.132, 20.503], [9.784, 7.405, 14.927], [5.224, 0.648, 16.762], [8.873, 7.489, 18.263], [10.285, 5.868, 20.506], [10.336, 7.684, 16.856], [5.037, 5.867, 20.507], [8.182, 4.093, 14.364], [10.286, 2.368, 20.505], [8.274, 6.026, 14.683], [2.27, 0.618, 22.262], [5.953, 5.867, 16.993], [8.816, 2.366, 21.898], [6.153, 0.617, 20.799], [7.629, 2.524, 18.206], [9.962, 4.117, 22.32], [7.588, 5.841, 18.211], [3.646, 7.477, 17.857], [5.036, 2.366, 20.506], [2.312, -1.135, 20.307], [1.192, 2.541, 16.634], [0.901, 4.118, 20.794], [2.27, 7.621, 22.267], [3.564, 2.365, 21.895], [7.521, 0.62, 22.276], [7.564, 2.363, 20.314], [6.502, 2.755, 16.607], [2.54, 2.29, 18.164], [10.281, 4.013, 17.172], [7.564, -1.127, 20.314], [1.168, 0.583, 18.576], [7.563, 5.867, 20.313], [4.711, 7.617, 22.318], [3.564, -1.134, 21.892], [6.527, -1.1, 16.618], [6.15, 4.116, 20.796], [5.762, 0.957, 14.779], [3.565, 5.866, 21.896], [7.521, 7.621, 22.267], [6.4, 7.693, 18.622], [2.314, 2.369, 20.308], [1.186, 7.628, 18.648], [8.815, 5.867, 21.897], [9.964, 0.616, 22.318], [10.285, -1.133, 20.502], [9.184, 2.151, 17.04], [1.306, -1.323, 16.544], [4.711, 0.615, 22.321], [3.949, 2.278, 16.671], [0.798, 5.836, 16.816], [2.611, -1.199, 18.133], [7.521, 4.118, 22.269], [3.72, 0.516, 18.389], [8.855, 4.169, 18.596], [2.313, 5.867, 20.312], [0.901, 7.618, 20.793], [8.816, -1.133, 21.897], [3.226, 5.186, 16.153], [7.89, -0.761, 14.394], [0.084, 0.368, 14.48], [6.52, 2.849, 14.282], [4.022, -0.992, 16.318], [9.239, -0.865, 16.976], [6.88, 7.305, 15.027], [0.142, 0.665, 16.64], [2.551, 9.064, 14.298]]}, "run_times": ["melt and quench of 2 cells with the learned potential PET-MAD, 64 runs (153 atoms): 2,117 to 4,718 s each on 4 vCPUs (AMD EPYC, Intel Xeon).", "r²SCAN relaxation, 128 runs (153 atoms): 93 to 873 s each on 16 vCPUs (AMD EPYC, Intel Xeon).", "HSE06 single point, 4 runs (153 atoms): 339 to 853 s each on 16 vCPUs (AMD EPYC, Intel Xeon)."]}